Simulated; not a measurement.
{"formula": "Al2Mo3O12", "space_group": "P2_1/c", "property": "the electronic and static permittivities, Born charges and optical vibrations at Γ", "method": {"name": "the dielectric response, starting from the crystal as relaxed in HSE06+D3", "program": "our DFT code", "run_in": "HSE06+D3", "as_run": ["Our DFT code calculated the response to a field and the vibrations at Γ by perturbation theory in HSE06+D3, for the relaxed crystal. The force constants come from a coarser k-mesh than usual, and are corrected by the change that r²SCAN shows between the two."], "by_quantity": ["birefringence: HSE06+D3, of the electrons alone, at long wavelengths; in size", "refractive index: HSE06+D3, of the electrons alone, at long wavelengths"], "in_general": "Perturbation theory gives the electronic permittivity and, except in most magnets, the Born charges. Where it can't take the ground state's functional, another stands in. Harmonic vibrations give the ions' part. Against measurements, r²SCAN's electronic permittivity was typically 5% off (HSE06's 2%), at worst 31% high or 66% low, and the top frequency 3%. Across 120 crystals, r²SCAN's static permittivity was typically 4% off below 20, and 21% above. Our DFT code gives the electrons' response and force constants. A repeat uses VASP. Our own scripts take slopes where runs give only forces or Berry phases, impose symmetry and sum rules, find the modes, and apply Gonze and Lee's formulas."}, "notes": ["Our DFT code calculated the response to a field and the vibrations at Γ by perturbation theory in HSE06+D3, for the relaxed crystal. The force constants come from a coarser k-mesh than usual, and are corrected by the change that r²SCAN shows between the two."], "caution": "Some of these results are doubtful; see the notes after them.", "structure": {"cell": {"a": 15.263, "b": 8.912, "c": 15.21, "beta": 109.36}, "sites": [["Al", "4e", 0.0453, 0.0408, 0.1745], ["Al", "4e", 0.1849, 0.0257, 0.5671], ["Al", "4e", 0.3192, 0.5338, 0.4381], ["Al", "4e", 0.4158, 0.5155, 0.8111], ["Mo", "4e", 0.0197, 0.745, 0.0173], ["Mo", "4e", 0.1371, 0.1269, 0.7765], ["Mo", "4e", 0.2125, 0.6297, 0.8611], ["Mo", "4e", 0.2489, 0.1119, 0.1084], ["Mo", "4e", 0.3854, 0.6131, 0.2352], ["Mo", "4e", 0.487, 0.247, 0.4935], ["O", "4e", -0.0012, 0.6091, 0.5844], ["O", "4e", 0.0248, 0.6884, 0.4102], ["O", "4e", 0.0517, 0.5015, 0.2799], ["O", "4e", 0.0706, 0.1158, 0.5036], ["O", "4e", 0.094, 0.1898, 0.2652], ["O", "4e", 0.1237, 0.6551, 0.0772], ["O", "4e", 0.1211, 0.6006, 0.7572], ["O", "4e", 0.1416, 0.0737, 0.1224], ["O", "4e", 0.1719, 0.0893, 0.6808], ["O", "4e", 0.1926, 0.54, 0.9545], ["O", "4e", 0.2355, 0.1173, 0.8764], ["O", "4e", 0.2286, 0.6773, 0.3796], ["O", "4e", 0.2456, 0.2084, 0.5613], ["O", "4e", 0.2714, 0.5235, 0.5361], ["O", "4e", 0.2976, 0.5617, 0.1336], ["O", "4e", 0.315, 0.5594, 0.851], ["O", "4e", 0.3356, 0.1036, 0.2168], ["O", "4e", 0.3645, 0.5485, 0.335], ["O", "4e", 0.3919, 0.691, 0.7387], ["O", "4e", 0.4112, 0.1077, 0.9969], ["O", "4e", 0.4033, 0.685, 0.4995], ["O", "4e", 0.4419, 0.152, 0.3888], ["O", "4e", 0.4891, 0.5341, 0.2338], ["O", "4e", 0.4987, 0.6271, 0.9117]], "relaxed_in": "HSE06+D3", "starting_structure": "a measured one from the Crystallography Open Database"}, "values": {"electronic_permittivity": 3.01, "static_permittivity": 6.7, "refractive_index": 1.736, "birefringence": 0.021, "lowest_optical_vibration_at_Γ_in_cm⁻¹": 37, "highest_vibration_at_Γ_without_the_longitudinal_shift_in_cm⁻¹": 1084, "highest_vibration_at_Γ_with_the_longitudinal_shift_in_cm⁻¹": 1085}, "notes_on_the_results": {"notes": ["Electronic permittivity ε∞, with the ions held: 3.02 along b, and from 2.98 to 3.05 in the plane of a and c, with a mean of 3.01. Well below the gap and above the vibrations, the mean gives a refractive index of 1.736, and the birefringence is 0.021.", "Born charges in e, as means over directions, with their range over an element's sites: Al +4.23 to +4.43, Mo +4.03 to +4.24, O −1.92 to −1.66.", "Static permittivity, with the ions free and the cell held: 6.83 along b, and from 6.55 to 6.81 in the plane of a and c, with a mean of 6.73. Of the 3.72 that the ions add to the mean, 0.23 comes from the vibration at 442 cm⁻¹ (kinetic energy 57% Al and 36% O). The lowest vibration that adds 0.1 or more is at 365 cm⁻¹ (76% O and 15% Al), and adds 0.11. The polar vibrations' mean frequency, weighted by what each adds and taken over inverse squares, is 375 cm⁻¹. That leaves out those under 103 cm⁻¹, which together add only 0.10.", "Optical vibrations at Γ, without the longitudinal shift, run from 37 to 1084 cm⁻¹, and number 405. The lowest one's kinetic energy is 57% O and 38% Mo, and the highest one's 89% O and 11% Mo. With the field that a long polar wave brings, the highest frequency in any direction is 1085 cm⁻¹."], "on_the_method": {"caveats": ["D3's coefficients change steeply with this crystal's size, which may have given it a false cell, energy, modulus or magnetic order."]}}, "run_times": {"this_calculation": ["Our DFT code, HSE06+D3 DFPT Γ-point phonons with their ground state (136 atoms, 2 k-points): 2.1 h on 32 vCPUs (AMD EPYC).", "Our DFT code, r²SCAN DFPT Γ-point phonons with their ground state, 2 runs (136 atoms): 25 min (2 k-points) and 2.4 h (9 k-points) on 16 vCPUs.", "Our DFT code, HSE06 single point (136 atoms, 2 k-points): 1.7 min on 16 vCPUs (AMD EPYC).", "Our DFT code, HSE06 DFPT permittivity and Born charges with their ground state (136 atoms, 2 k-points): 75 min on 32 vCPUs (AMD EPYC).", "Together these used 151 vCPU-hours."]}}